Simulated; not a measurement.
{"formula": "LaMgAl", "space_group": "Imma", "property": "Bader charges", "method": {"name": "r²SCAN, with Bader's analysis of the density", "program": "our DFT code", "known_error": "In our tests on over 100 crystals, our DFT code's and VASP's mean charges of an element differed by 0.01 e in the median, and by about 0.3 e at most, in perchlorates, where our DFT code's match a calculation with all the electrons."}, "notes": ["A Bader charge is not an oxidation state: in a salt it's usually smaller, and in an alloy it also counts how the atoms share the space.", "Our own script averages the atoms' charges, and gives any maximum of the density on a bond between two like atoms of a non-metal or metalloid to those atoms.", "Electrons between the atoms, as in an electride, count as an atom's unless the density has a maximum there."], "caution": "Some of these results are doubtful; see the notes after them.", "structure": {"cell": {"a": 5.856, "b": 6.102, "c": 8.34}, "sites": [["La", "4e", 0, 0.25, 0.6393], ["Mg", "4c", 0.25, 0.25, 0.25], ["Al", "4a", 0, 0, 0]], "relaxed_in": "r²SCAN", "starting_structure": "a calculated one from the Alexandria database"}, "values": {"mean_charges_e": {"La": 0.97, "Mg": null, "Al": -1.87}, "mean_basin_volumes_Å3": {"La": 26.9, "Mg": 10.6, "Al": 35.3}, "electrons_outside_the_atoms_per_formula_unit": null}, "ground_state": {"method": "r²SCAN", "program": "our DFT code", "energy_above_hull_meV_per_atom": 4, "magnetic_order": "none"}, "notes_on_the_results": {"notes": ["The density has maxima away from the nuclei, whose 0.19 electrons per formula unit belong to no atom.", "Some are so faint that a small change of the density could remove them. Mg has +1.08 e with them and about +0.89 without, so its charge is not settled.", "The basins leave out 2% of the cell, where the density is under 0.001 electrons per bohr³ or belongs to no atom."]}, "run_times": {"this_property": ["Our DFT code, r²SCAN single point with Bader charges (6 atoms, 576 k-points): 16 s on 4 vCPUs (AMD EPYC)."]}}